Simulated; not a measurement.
{"formula": "Cd2GeAs4", "space_group": "Pnma", "property": "effective masses", "method": {"name": "r²SCAN without spin–orbit coupling or phonons, as the bare bands' conductivity masses, averaged over each edge's carriers at 300 K", "program": "The DFT code and BoltzTraP2 26.3.1", "known_error": "In our tests against HSE06 with spin–orbit coupling, r²SCAN's mean masses were 8% off for the electrons of 12 semiconductors and 13% off for the holes of nine, which were mostly too light."}, "notes": ["A carrier's mass is the harmonic mean over directions.", "The distance to the next band is the least at one k-point, among the states within 0.1 eV of the edge.", "Coordinates of k are in the reciprocal axes of the conventional cell."], "caution": "The crystal's structure or ground state is in some doubt; see the notes after the results.", "structure": {"cell": {"a": 7.293, "b": 7.466, "c": 12.738}, "sites": [["Cd", "8d", 0.0948, 0.0211, 0.1298], ["Ge", "4c", 0.4184, 0.25, 0.9184], ["As", "4c", 0.0944, 0.25, 0.9621], ["As", "4c", 0.1103, 0.25, 0.4219], ["As", "8d", 0.044, 0.5108, 0.675]], "relaxed_in": "r²SCAN", "starting_structure": "a measured one from the Crystallography Open Database"}, "values": {"electron_mass_mₑ": 0.16, "electron_masses_by_direction_mₑ": {"along c": 0.1, "along b": 0.18, "along a": 0.29}, "electron_density_of_states_mass_mₑ": 0.25, "effective_density_of_conduction_states_at_300_K_per_cm3": 3.2e+18, "conduction_bottom_at": "near k = (0, 0, 0.36)", "distance_to_the_next_conduction_band_eV": 0.19, "hole_mass_mₑ": 0.5, "hole_masses_by_direction_mₑ": {"along c": 0.34, "along b": 0.46, "along a": 1.1}, "hole_density_of_states_mass_mₑ": 0.62, "effective_density_of_valence_states_at_300_K_per_cm3": 1.2e+19, "valence_top_at": "Γ", "distance_to_the_next_valence_band_eV": 0.2}, "ground_state": {"method": "r²SCAN", "program": "dft", "energy_above_hull_meV_per_atom": 2, "magnetic_order": "none"}, "notes_on_the_results": {"notes": ["The remaining notes are on the crystal's structure and ground state.", "In r²SCAN, a gap as narrow as this crystal's is often half the real one, or less."]}, "run_times": {"this_property": ["r²SCAN single point with band energies, 6 runs (28 atoms, 36 k-points): from 19 s (bands at 24 k-points) to 16 min (bands at 251 k-points) on 16 vCPUs, summing to 41 min.", "BoltzTraP2, band interpolation and Boltzmann transport (28 atoms, 6 bands, 594 irreducible k-points): 8 s on 4 vCPUs (Intel Xeon).", "Together these used 11 vCPU-hours."]}}